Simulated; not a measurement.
{"step": "P2* → 2 P*", "face": "IrSi(011)", "about": "Part of a survey of atoms and small clusters of C, B, Si and P, some with N or O, which a precursor or co-reactant might leave in the thermal atomic layer deposition of IrSi on itself. The slab was cut from the crystal at rev-vdW-DF2's lattice (a = 5.556, b = 3.295, c = 6.265 Å), and is 7.4 Å thick, with its lowest 50% of atoms held and Si outermost. In rev-vdW-DF2 it had the lowest surface energy, by only 1 to 3%, of 38 endings of 9 low-index faces that aren't polar, each in its smallest cell, at chemical potentials midway between those of the film's equilibria with its two neighbouring solids. In rev-vdW-DF2's tests of this slab with Cl, CO and an adatom, a finer k-mesh than the energies' moved an energy of adsorption by up to 0.03 eV (1.6%), and more held layers by 0.07 eV (4.1%), where the percentages are of those energies' mean size.", "method": "Plane-wave PAW DFT in our DFT code. rev-vdW-DF2 made the structures and vibrations, from starts that learned potentials proposed, and r²SCAN+rVV10, optB88-vdW and RPBE are single points on those structures. optB88-vdW is close kin to rev-vdW-DF2, so their agreement shows little, and RPBE has no dispersion, so it binds large fragments too weakly. A star marks what is adsorbed. Each fragment is alone in its cell on a clean face, where a film that grows is crowded and rough. Energies are electronic, with no zero-point energy unless they say so. The slab is Ir48Si48, with its lowest 48 atoms held, in a cell of 1.57 nm² by 22.5 Å, with a dipole correction. Its k-mesh is 2×2 shifted for structures and 2×2 shifted for energies, which are extrapolated from a Gaussian smearing of 0.2 eV. Each energy had a search for lower electronic states. rev-vdW-DF2's also tested for a magnet, and the other methods have spin only where it found one. Wavenumbers are with the slab held still, so by the reduced mass the stretch of a bond to one of its atoms is too low, by up to about half where that atom is much the lighter. Reactants and products are each at their lowest found, and apart, from runs that aren't among those timed here. Atoms count as bonded within 1.22 times the sum of their covalent radii plus 0.1 Å, and hollows of different stacking aren't told apart.", "search": "The learned potential PET-MAD began 18 scans and 40 guesses with the bonds half made, and refined the lowest, which it also tried at 24 other places. Another learned potential climbed from 32 copies of the lowest tops. DFT tried 3 of the lowest paths, and a lower one may exist. Moves between sites and conformers are taken to be faster than the step. One calculator jumped between all these structures, which is the likely cause of any warning on its trajectory's energy.", "known_errors": ["Against 15 barriers of small molecules on Ru, Rh, Ir and NiAl, derived from measurements (three are those of functionals that match molecular beams, one of them RPBE), the mean absolute error was 0.41 eV (46% of the mean size) in rev-vdW-DF2, 0.50 (55%) in r²SCAN+rVV10, 0.35 (39%) in optB88-vdW and 0.16 (18%) in RPBE. On average rev-vdW-DF2 put the 7 from the gas 0.56 eV (77%) too low, the 5 splittings on the surface 0.29 eV (31%) too low and the 3 recombinations 0.28 eV (22%) too high. In rev-vdW-DF2, 29 differences between them of over 0.2 eV (0.87 on average) were 58% off, and 86% had the right sign. So rev-vdW-DF2 missed our pass mark (0.2 eV and 25%, with differences under 50% off and 85% right in sign). RPBE met it. Trends between faces are barely tested. No measured case had a halogen, a precursor or a large ligand, or was on Mo or a silicide.", "No measured case had B, Si, P, a bare cluster or a C–C scission, and the error in an energy of formation grows with each atom.", "A random 162 steps were searched again on PET-MAD alone, about three times as hard and from another seed. In rev-vdW-DF2 its top was over 0.1 eV lower (about 14% of a typical barrier) in 24, and that much higher in 11. Only 10 of the lower ones were converged saddles that lead to the products, and those were at most 0.5 eV lower.", "As a test of the program alone, VASP made r²SCAN+rVV10 single points on the same structures for 1099 steps of smaller fragments without spin. Its barriers differed from our DFT code's by a mean 0.004 eV (0.6% of their mean size), and by at most 0.03."], "outcome": "The top is a saddle that was converged on DFT's forces, with a negative curvature along its mode. DFT relaxations from its two sides gave the structures before and after it. Those could stop at 0.05 eV/Å, so either may be a shelf and no true minimum.", "top_above_the_reactants_eV": {"rev-vdW-DF2": 0.84, "r²SCAN+rVV10": 0.79, "optB88-vdW": 0.89, "RPBE": 0.87, "range": "0.10 eV, 12% of their mean size (0.10 eV without RPBE)"}, "reaction_energy_eV": {"rev-vdW-DF2": 0.57, "r²SCAN+rVV10": 0.16, "optB88-vdW": 0.74, "RPBE": 0.43, "range": "0.58 eV, 122% of their mean size (0.58 eV without RPBE)", "signs": "agree"}, "rates": {"about": "By transition-state theory, at kT/h over the highest in free energy of the top and the two sides, with no tunnelling, diffusion or count of equivalent paths. Where two fragments meet, a constant is per site, and is to be multiplied by both coverages. The adsorbate's atoms vibrate harmonically on a rigid slab, with imaginary modes and those under 50 cm⁻¹ raised to that, which understates the entropy of what is loosely bound.", "°C": [200, 300, 400], "forward": {"rev-vdW-DF2_zero_point_change_to_the_top_eV": -0.02, "rev-vdW-DF2_prefactor_over_the_top_at_300_°C_per_s": "5.4e+12", "log10_rate_constant_per_s": {"rev-vdW-DF2": [4.0, 5.5, 6.6], "r²SCAN+rVV10": [4.4, 5.9, 6.9], "optB88-vdW": [3.4, 5.0, 6.2], "RPBE": [3.6, 5.2, 6.3], "range": [1.0, 0.9, 0.7], "range_without_RPBE": [1.0, 0.9, 0.7]}}, "backward": {"rev-vdW-DF2_zero_point_change_to_the_top_eV": -0.01, "rev-vdW-DF2_prefactor_over_the_top_at_300_°C_per_s": "2.6e+12", "log10_rate_constant_per_s": {"rev-vdW-DF2": [9.6, 10.1, 10.5], "r²SCAN+rVV10": [5.7, 6.9, 7.7], "optB88-vdW": [10.8, 11.1, 11.3], "RPBE": [7.7, 8.6, 9.1], "range": [5.1, 4.2, 3.6], "range_without_RPBE": [5.1, 4.2, 3.6]}}}, "in_rev-vdW-DF2": {"apart": {"P2*": "P to 2 Ir and 1 Si (×2)", "P*": "P to 2 Ir and 2 Si"}, "along_the_path": {"before": {"eV_against_the_top_on_the_structures_mesh": -0.34, "parting_P1–P2_Å": 2.4, "bonded": "P to 2 Ir and 1 Si (×2)"}, "top": {"eV_against_the_top_on_the_structures_mesh": 0.0, "parting_P1–P2_Å": 3.38, "bonded": "P to 2 Ir and 1 Si; P to 2 Ir and 2 Si"}, "after": {"eV_against_the_top_on_the_structures_mesh": -0.11, "parting_P1–P2_Å": 3.75, "bonded": "P to 2 Ir and 1 Si; P to 3 Ir and 2 Si"}}, "at_the_top": {"bonds_to_the_slab_Å": {"P1–Si(s)": [2.22], "P1–Ir(s)": [2.39, 2.48], "P2–Ir(s)": [2.33, 2.47], "P2–Si(s)": [2.52, 2.7]}, "bader_charge_e": -0.42, "bader_charges_e": {"P1": -0.38, "P2": -0.03}, "work_function_eV": {"clean": 4.95, "with_it": 4.96}, "d_band_centre_of_the_bonded_atoms_when_clean_eV": -2.1, "largest_move_of_a_slab_atom_Å": 0.37, "wavenumbers_cm-1": "16i 192 210 231 298 357", "structure_Å": "P1 0.00 0.00 1.20; P2 0.68 3.30 1.00; Ir(s) -0.64 -1.10 -0.82; Ir(s) 0.85 1.45 -0.62; Si(s) 1.85 -0.84 0.29; Si(s) 1.14 3.74 -1.63; Ir(s) -1.09 3.45 -0.51; Si(s) 2.93 2.67 0.05"}}, "run_times": ["a search for a fragment's poses with the learned potential PET-MAD (98 atoms): 132 s on 16 vCPUs (Intel Xeon).", "a search for a step's saddles with the learned potential PET-MAD (98 atoms): 545 s on 16 vCPUs (Intel Xeon).", "rev-vdW-DF2 search for a saddle and its ends in our DFT code, with the learned potential PET-MAD choosing the steps, 2 runs (98 atoms): 830 to 1,514 s each on 16 vCPUs (Intel Xeon).", "rev-vdW-DF2 relaxation of a slab in our DFT code (96 atoms): 55 s on 16 vCPUs (AMD EPYC).", "rev-vdW-DF2 single point on a slab in our DFT code, with a search for lower electronic states, 3 runs (96 to 98 atoms): 24 to 353 s each on 16 vCPUs (AMD EPYC, Intel Xeon).", "r²SCAN+rVV10 single point on a slab in our DFT code, with a search for lower electronic states, 2 runs (96 to 98 atoms): 126 to 173 s each on 16 vCPUs (AMD EPYC).", "optB88-vdW single point on a slab in our DFT code, with a search for lower electronic states, 2 runs (96 to 98 atoms): 24 to 32 s each on 16 vCPUs (AMD EPYC).", "RPBE single point on a slab in our DFT code, with a search for lower electronic states, 2 runs (96 to 98 atoms): 22 to 61 s each on 16 vCPUs (AMD EPYC, Intel Xeon).", "searches for saddles and their ends with a learned potential, and not DFT (98 atoms): 11 s on one shared H100.", "rev-vdW-DF2 force constants of an adsorbate by finite differences in our DFT code (98 atoms): 206 s on 16 vCPUs (AMD EPYC)."]}